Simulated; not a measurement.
{"formula": "Ba3V2O8", "space_group": "R-3m", "property": "Bader charges", "method": {"name": "r²SCAN, with Bader's analysis of the density", "program": "our DFT code", "known_error": "In our tests on over 100 crystals, our DFT code's and VASP's mean charges of an element differed by 0.01 e in the median, and by about 0.3 e at most, in perchlorates, where our DFT code's match a calculation with all the electrons."}, "notes": ["A Bader charge is not an oxidation state: in a salt it's usually smaller, and in an alloy it also counts how the atoms share the space.", "Our own script averages the atoms' charges, and gives any maximum of the density on a bond between two like atoms of a non-metal or metalloid to those atoms.", "The remaining notes are on the crystal's structure and ground state.", "In our tests on thirteen oxides of pentavalent V, the gap in r²SCAN was from 13% narrower than the measured one to 30% wider, and more often wider."], "structure": {"cell": {"a": 5.79, "c": 21.345}, "sites": [["Ba", "3a", 0, 0, 0], ["Ba", "6c", 0, 0, 0.2051], ["V", "6c", 0, 0, 0.4072], ["O", "6c", 0, 0, 0.3277], ["O", "18h", 0.161, 0.839, 0.5657]], "relaxed_in": "r²SCAN", "starting_structure": "a measured one from the Crystallography Open Database"}, "values": {"mean_charges_e": {"Ba": 1.64, "V": 2.22, "O": -1.17}, "mean_basin_volumes_Å3": {"Ba": 23.1, "V": 7.4, "O": 15.3}}, "ground_state": {"method": "r²SCAN", "program": "our DFT code", "energy_above_hull_meV_per_atom": 0, "magnetic_order": "none"}, "run_times": {"this_property": ["Our DFT code, r²SCAN single point with Bader charges (13 atoms, 196 k-points): 7 s on 4 vCPUs (AMD EPYC)."]}}